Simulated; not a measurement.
{"step": "Al(CH3)2Cl* → Al(CH3)Cl* + CH3*", "covered_by": "CH3*, 10 in the cell, or 8.6 a nm²", "face": "Al₃Sc(111)", "about": "Part of a network of reactions for the thermal atomic layer deposition of Al3Sc on itself. The slab was cut from the crystal at rev-vdW-DF2's lattice (a = 4.094 Å), and is 7.3 Å thick, with its lowest 50% of atoms held and Al and Sc outermost. In rev-vdW-DF2 it had the lowest surface energy of 9 endings of 5 low-index faces that aren't polar, each in its smallest cell, at chemical potentials midway between those of the film's equilibria with its two neighbouring solids. In rev-vdW-DF2's tests of this slab with Cl, CO and an adatom, a finer k-mesh than the energies' moved an energy of adsorption by up to 0.03 eV (2.3%), a wider cell (where the site was the same) by 0.04 eV (2.8%), and more held layers by 0.11 eV (7.6%), where the percentages are of those energies' mean size.", "method": "Plane-wave PAW DFT in our DFT code. rev-vdW-DF2 made the structures and vibrations, from starts that learned potentials proposed, and r²SCAN+rVV10, optB88-vdW and RPBE are single points on those structures. optB88-vdW is close kin to rev-vdW-DF2, so their agreement shows little. RPBE has no dispersion, so it binds large fragments too weakly, to the slab and to each other. A star marks what is adsorbed. Energies are electronic, with no zero-point energy unless they say so. PET-MAD ran with D3 dispersion. The slab is Al48Sc16, with its lowest 32 atoms held, in a cell of 1.16 nm² by 27.5 Å, with a dipole correction. Its k-mesh is 2×2 shifted for structures and 3×3 shifted for energies, which are extrapolated from a Gaussian smearing of 0.2 eV. Each energy had a search for lower electronic states. rev-vdW-DF2's also tested for a magnet, and the other methods have spin only where it found one. In a bond or a structure the slab's atoms are marked (s) and the layer's (l), and z is from the slab's highest atom under the layer alone. Atoms count as bonded within 1.22 times the sum of their covalent radii plus 0.1 Å, and hollows of different stacking aren't told apart. Wavenumbers are with the slab held still, so by the reduced mass the stretch of a bond to one of its atoms is too low, by up to about half where that atom is much the lighter. The layer is held still too, so the stretch of a heavy atom's bond to one of its light atoms can be several times too low. The layer's copies are spectators, and whatever the equation names is added to them. Every structure has that same count, which stay whole on the slab but are arranged anew, and its energy is taken against the layer alone, as its own search arranged it, which needn't be the lowest way. What is added can squeeze the spectators into the rest of a small cell, which can cost more than on a wide face at this coverage. Only a metal atom that is added, bare or in a complex, may bond to spectators, and not if one of its ligands is their like. Any other bond to one counts as another species, and so as another step. Whether such a layer would form, or last at a process's temperature, isn't tested here. Each reactant and product is at its lowest found, in a cell of its own with the whole layer. But Al(CH3)2Cl* was sought by landing the free molecule, so a lower form may lie behind a barrier. A path may pass through such a form, and the values still count from the given one.", "the_layer_alone_in_rev-vdW-DF2": {"copies_by_their_bonds": {"C to 1 Al and 1 Sc": 10}}, "search": "The learned potential PET-MAD began 18 scans and 40 guesses with the bonds half made, tried tops in 112 further arrangements of the spectators, and refined the lowest. DFT tried 3 of its lowest paths, and a lower one may exist. Moves between sites, of the spectators too, are taken to be faster than the step.", "known_errors": ["Against 15 barriers of small molecules on Ru, Rh, Ir and NiAl, derived from measurements (three are those of functionals that match molecular beams, one of them RPBE), the mean absolute error was 0.41 eV (46% of the mean size) in rev-vdW-DF2, 0.50 (55%) in r²SCAN+rVV10, 0.35 (39%) in optB88-vdW and 0.16 (18%) in RPBE. On average rev-vdW-DF2 put the 7 from the gas 0.56 eV (77%) too low, the 5 splittings on the surface 0.29 eV (31%) too low and the 3 recombinations 0.28 eV (22%) too high. In rev-vdW-DF2, 29 differences between them of over 0.2 eV (0.87 on average) were 58% off, and 86% had the right sign. So rev-vdW-DF2 missed our pass mark (0.2 eV and 25%, with differences under 50% off and 85% right in sign). RPBE met it. Trends between faces are barely tested. No measured case had a halogen, a precursor or a large ligand, or was on Mo or a silicide.", "In all 26 whole reactions that were checked against tabulated enthalpies (of metal halides, carbonyls and RuO₄), all four methods put the way from the gaseous precursor to the film too far uphill, by a mean 1.6 to 1.9 eV a molecule (47% to 57% of the mean size). Their spread doesn't show this error, and how it's shared among the steps is unknown.", "That check is of clean faces. Among spectators only two values were checked, water's binding among O on Ru and CO's barrier to burning among O on Rh (with 0.44 of a layer, against the measured 0.5), and the mean absolute error was 0.18 eV (20% of the mean size) in rev-vdW-DF2, 0.33 (37%) in r²SCAN+rVV10, 0.18 (21%) in optB88-vdW and 0.27 (30%) in RPBE. These are too few for a pass.", "A lower arrangement may exist. A fragment that is no step's reactant has seldom had such a start.", "Of 161 random states and tops on covered faces, a search twice as long from another seed found one lower by over 0.1 eV for 29 (18%), by 1.12 eV at most, and only a higher one for 25. It found one for 1 of the 2 that had none.", "In 14 random cases with no spin in the narrower cells, VASP's r²SCAN+rVV10 gave the saddles' heights over their two ends within 0.008 eV of this program's on average (1.0% of their mean size), and 0.04 eV at worst."], "outcome": "The top is a saddle that was converged on DFT's forces, with a negative curvature along its mode. DFT relaxations from its two sides gave the structures before and after it. Those could stop at 0.05 eV/Å, so either may be a shelf and no true minimum.", "top_above_the_reactants_eV": {"covered": {"rev-vdW-DF2": 2.18, "r²SCAN+rVV10": 2.2, "optB88-vdW": 2.29, "RPBE": 2.91, "range": "0.73 eV, 30% of their mean size (0.11 eV without RPBE)"}, "clean": {"rev-vdW-DF2": 0.44, "r²SCAN+rVV10": 0.39, "optB88-vdW": 0.5, "RPBE": 0.58}}, "top_above_the_free_molecule_eV": {"covered": {"rev-vdW-DF2": 1.54, "r²SCAN+rVV10": 1.51, "optB88-vdW": 1.48, "RPBE": 3.11, "range": "1.63 eV, 85% of their mean size (0.06 eV without RPBE)", "signs": "agree"}, "clean": {"rev-vdW-DF2": -0.99, "r²SCAN+rVV10": -1.11, "optB88-vdW": -0.98, "RPBE": -0.01}}, "rise_of_the_top_from_the_clean_face_eV": {"rev-vdW-DF2": 2.52, "r²SCAN+rVV10": 2.61, "optB88-vdW": 2.46, "RPBE": 3.12, "range": "0.66 eV, 25% of their mean size (0.15 eV without RPBE)", "signs": "agree"}, "rates": {"about": "By transition-state theory, at kT/h over the highest in free energy of the top and the two sides, with no tunnelling, diffusion or count of equivalent paths. Where two fragments meet, a constant is per site, and is to be multiplied by both coverages. The adsorbate's atoms vibrate harmonically on a rigid slab, with imaginary modes and those under 50 cm⁻¹ raised to that, which understates the entropy of what is loosely bound. They leave out the layer's own vibrations and the entropy of its arrangements. The products apart have no energy here, so no rise to them is counted.", "°C": [200, 300, 400], "forward": {"rev-vdW-DF2_zero_point_change_to_the_top_eV": -0.01, "rev-vdW-DF2_prefactor_over_the_top_at_300_°C_per_s": "1.1e+11", "log10_rate_constant_per_s": {"rev-vdW-DF2": [-12.1, -8.1, -5.2], "r²SCAN+rVV10": [-12.3, -8.2, -5.3], "optB88-vdW": [-13.3, -9.0, -6.1], "RPBE": [-19.9, -14.5, -10.7], "range": [7.8, 6.4, 5.5], "range_without_RPBE": [1.2, 0.9, 0.9]}}, "from_the_gas": {"about": "Of an ideal gas that is trapped at every collision, and then either leaves or takes this step, on 15 sites a nm². It assumes a free way to where the path begins, which may be a ready hole in the layer, so the real chance may be orders of magnitude lower.", "collisions_per_site_and_s_at_10_Pa": [8400.0, 7600.0, 7000.0], "log10_chance_per_collision_if_the_way_in_is_free": {"rev-vdW-DF2": [-23.1, -20.1, -18.0], "r²SCAN+rVV10": [-22.8, -19.9, -17.8], "optB88-vdW": [-22.6, -19.7, -17.6], "RPBE": [-39.9, -34.0, -29.8], "range": [17.3, 14.3, 12.2], "range_without_RPBE": [0.5, 0.4, 0.4]}}}, "in_rev-vdW-DF2": {"apart": {"Al(CH3)2Cl*": "it lies clear of the slab", "CH3*": "C to 1 Al and 1 Sc"}, "along_the_path": {"before": {"eV_against_the_top_on_the_structures_mesh": -2.14, "parting_Al1–C2_Å": 1.96, "bonded": "it lies clear of the slab"}, "top": {"eV_against_the_top_on_the_structures_mesh": 0.0, "parting_Al1–C2_Å": 2.3, "bonded": "Al to 1 Al; C to 1 Al"}, "after": {"eV_against_the_top_on_the_structures_mesh": -0.23, "parting_Al1–C2_Å": 3.11, "bonded": "Al to 1 Al; C to 1 Al"}}, "at_the_top": {"bonds_to_the_slab_Å": {"Al1–Al(s)": [2.73], "C2–Al(s)": [2.23]}, "own_bonds_Å": {"Al1–C2": 2.3, "Al1–C6": 2.0, "Al1–Cl10": 2.21}, "bader_charge_e": -0.7, "bader_charges_e": {"Al1": 1.57, "C2": -0.8, "C6": -0.66, "Cl10": -0.81}, "work_function_eV": {"the_layer_alone": 3.47, "with_it": 4.1}, "wavenumbers_cm-1": "258i 59 85 121 127 154 180 204 244 273 325 336 384 401 564 579 664 713 1171 1183 1392 1401 1407 1438 2810 2925 2976 2996 3018 3049", "to_the_nearest_spectators_Å": ["H4–H(l) 1.92", "H3–H(l) 2.12", "H3–C(l) 2.22"], "structure_Å": "Al1 0.00 0.00 2.73; C2 -0.80 -2.15 2.47; H3 -1.35 -3.09 2.54; H4 0.18 -2.41 2.90; H5 -1.35 -1.57 3.25; C6 1.30 -0.46 4.17; H7 1.92 0.41 4.43; H8 0.67 -0.68 5.05; H9 1.97 -1.31 4.01; Cl10 -1.37 1.17 4.00; Al(s) 0.20 0.30 0.02; Al(s) -1.04 -2.25 0.26; H(l) 1.47 -3.37 1.83; H(l) -0.18 -4.83 2.28; C(l) -3.11 -4.33 1.99"}}, "notes": ["Al(CH3)2Cl* is bound differently on the clean face (Al to 2 Al and 1 Sc; Cl to 1 Sc), so the two faces' values are of unlike states.", "In RPBE the reactant lies above the free molecule at this structure, so barriers and rates from that state mean little there."], "doubts": ["Some of these results are doubtful; see the notes after them."], "notes_on_the_results": {"doubts": ["In rev-vdW-DF2 2 of 5 starts of Al(CH3)2Cl* on the clean face didn't stay as they were. The lowest of those became Al(CH3)2* + Cl*, 0.12 eV below the given state, which may be short-lived."]}, "run_times": ["a search for a fragment's layers with the learned potential PET-MAD (128 atoms): 4,426 s on 16 vCPUs (AMD EPYC).", "anneals by molecular dynamics, and relaxations with a learned potential, and not DFT (104 atoms): 67 s on one shared H100.", "relaxations with a learned potential, and not DFT (104 atoms): 1 s on one shared H100.", "rev-vdW-DF2 relaxation of a slab in our DFT code, 5 runs (104 atoms): 49 to 175 s each on 16 vCPUs (AMD EPYC, Intel Xeon).", "rev-vdW-DF2 single point on a slab in our DFT code, with a search for lower electronic states, 4 runs (104 to 114 atoms): 24 to 426 s each on 16 vCPUs (AMD EPYC, Intel Xeon).", "a search for a fragment's poses with the learned potential PET-MAD (74 atoms): 777 s on 16 vCPUs (AMD EPYC).", "a search for a step's saddles with the learned potential PET-MAD, 2 runs (74 to 114 atoms): 552 to 2,622 s each on 16 vCPUs (Intel Xeon).", "a search for a fragment's poses among spectators with the learned potential PET-MAD (114 atoms): 623 s on 16 vCPUs (AMD EPYC).", "rev-vdW-DF2 search for a saddle and its ends in our DFT code, with the learned potential PET-MAD choosing the steps (114 atoms): 1,115 s on 16 vCPUs (AMD EPYC).", "r²SCAN+rVV10 single point on a slab in our DFT code, with a search for lower electronic states, 2 runs (104 to 114 atoms): 129 to 155 s each on 16 vCPUs (Intel Xeon).", "optB88-vdW single point on a slab in our DFT code, with a search for lower electronic states, 2 runs (104 to 114 atoms): 89 to 139 s each on 16 vCPUs (Intel Xeon).", "RPBE single point on a slab in our DFT code, with a search for lower electronic states, 2 runs (104 to 114 atoms): 27 to 73 s each on 16 vCPUs (AMD EPYC, Intel Xeon).", "rev-vdW-DF2 force constants of an adsorbate by finite differences in our DFT code, 2 runs (114 atoms): 292 to 1,025 s each on 16 vCPUs (AMD EPYC, Intel Xeon)."]}